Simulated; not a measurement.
{"formula": "LaScIn2", "space_group": "P4/mmm", "property": "optical response and colour of a metal", "method": {"name": "r²SCAN", "program": "dft", "known_error": "In our tests on 21 metals, its reflectance near 633 nm missed the measured one by 4 percentage points in the median, but by 19 to 28 in copper, TiN and AuAl₂, and in an earlier test by 38 in VN."}, "notes": ["The spectrum is that of independent particles, without local fields or spin–orbit coupling. The free electrons' damping isn't calculated, but taken as 0.1 eV. The transitions between bands are smeared by 0.1 eV, and their lifetimes, which would smooth peaks and dips, are left out.", "A reflectance is a flat surface's at normal incidence, and the colour is that of its mirror reflection in daylight. They and ε are means over polarisations. The film is free-standing and has that mean ε, and the sunlight is AM1.5G. The sphere is far smaller than the wavelength, and a value for a range is a mean over photon energy. The dip is the lowest clear local minimum from 390 to 750 nm, and its place is only rough.", "These are the figures of the magnetic order that is given, and can change much with that order. The plasma energy and colour can be far off if the moments are false. r²SCAN misplaces the f levels of La, so the transitions from or to them are unreliable.", "The lowest plasmon is taken as the first energy at which ε₁ rises through zero with an ε₂ under 2, or under 5 if that zero is sharp. The strongest peak of energy loss can lie far higher. Over 8 eV ε₁ often grazes zero, so the plasmon can be many eV wide, and another zero could have counted. Its energy hasn't been tested against measurement."], "caution": "The crystal's structure or ground state is in some doubt; see the notes after the results.", "structure": {"cell": {"a": 3.716, "c": 7.657}, "sites": [["La", "1a", 0, 0, 0], ["Sc", "1b", 0, 0, 0.5], ["In", "2h", 0.5, 0.5, 0.2873]], "relaxed_in": "r²SCAN", "starting_structure": "a calculated one from the Alexandria database"}, "values": {"unscreened_plasma_energy_of_free_electrons_eV": 3.53, "least_unscreened_plasma_energy_over_polarisations_eV": 2.91, "polarisation_of_plasmon_and_onset": "across c", "lowest_plasmon_eV": 11.97, "interband_onset_eV": null, "reflectance_percent": {"450 nm": 56, "550 nm": 61, "633 nm": 59, "650 nm": 58}, "permittivity_at_633_nm": {"ε1": -1.8, "ε2": 26}, "dip_in_reflectance": {"wavelength_nm": 700, "reflectance_percent": 57}, "interband_ε2": {"0.5 eV": 24, "0.75 eV": 44, "1 eV": 40, "1.25 eV": 33, "1.5 eV": 27, "2 eV": 25, "3 eV": 9.9, "5 eV": 8.7}, "plasmonic_quality_−ε1/ε2_at_633_nm": 0.07, "colour_CIELAB": {"L*": 82, "a*": -2, "b*": 4, "C*": 5}, "sunlight_absorbed_by_an_opaque_piece_percent": 41, "daylight_through_a_10_nm_film_percent": 21, "width_of_hyperbolic_range_eV": 0.0, "absorption_of_a_small_sphere_in_water_um2_per_um3": {"400 to 700 nm": 18, "700 to 1350 nm": 4.6}, "mean_interband_ε2_from_800_to_2500_nm": 35}, "ground_state": {"method": "r²SCAN", "program": "dft", "energy_above_hull_meV_per_atom": 29, "magnetic_order": "ferromagnetic", "kind_of_order_is_decided_in_this_method": false}, "notes_on_the_results": {"notes": ["The free electrons' plasma energy is 3.53 eV (3.8 across c and 2.9 along c). The plasmon is given for light polarised across c, where the crystal conducts best. That polarisation's ε₁ first rises through zero at 0.56 eV, but with an ε₂ of 37 that is too damped to count as a plasmon. The lowest zero that is sharp, or has little loss, is the plasmon at 11.97 eV. By axis, the lowest plasmons are: none under 8 eV (a zero at 0.56 eV is too damped) across c and 4.27 eV (a zero at 0.39 eV is too damped) along c.", "Up to 8 eV, the mean ε₂ of the transitions between bands has local peaks of 46 at 0.8 eV and 9.9 at 5.2 eV. For light polarised across c, the ε₂ of the transitions between bands is already over 1 at 0.3 eV, the lowest energy that is looked at, so no onset is given. A clear window, in which it stays under 1 just above the plasmon, is looked for only where the plasmon lies under 5 eV.", "Between 0.5 and 5 eV, a small sphere of it in water absorbs with its most prominent peak at 4.12 eV, where its cross-section for each volume is 70 μm² per μm³ and ε is −2.3 + 4.1i for the polarisation that absorbs most. The sphere's plasmon needs ε₁ near −3.5 and a small ε₂.", "From 4.28 eV to 5.12 eV, ε₁ is negative for one polarisation and positive for another, and that is the widest of several such stretches. But to count as hyperbolic it has to be larger in size than ε₂ in both, and no such range is 0.05 eV wide. Within that stretch it comes nearest at 4.36 eV, where ε is −1.5 + 7.6i across c and 0.98 + 4.8i along c.", "The remaining notes are on the crystal's structure and ground state.", "The magnetic order is undecided, since the lowest states are too close to rank with confidence. DFT often gives a metal weak moments that the real one lacks, so this one's may not be real."]}, "run_times": {"this_property": ["r²SCAN single point with independent-particle optics (4 atoms, 1,944 k-points, 73 bands, k·p interpolation between the k-points, spin-polarised): 2.2 min on 4 vCPUs (AMD EPYC)."]}}